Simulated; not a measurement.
{"formula": "TiRhZn2", "space_group": "F-43m", "property": "orbital make-up of the electronic states", "method": {"name": "r²SCAN, with Löwdin's projections of the states", "program": "our DFT code", "known_error": "In our tests on 61 crystals, our DFT code and VASP agreed within 0.05 eV on a centre and 1 point on a share nine times in ten, but another choice of orbitals often changes a share by 10 to 60% of itself, and typically moves a centre by 0.1 eV, or by 0.3 for an early metal's d and 0.7 for a metal's p."}, "notes": ["Our DFT code projects the states on free atoms' orbitals, made orthogonal by Löwdin's method, and our own script averages over energy, so counts and shares are approximate.", "A shell's centre is the mean energy of the middle 80% of its filled states, over all its element's atoms, and its marks are the means around their 10% and 90% points. Its count includes its share of the bonds, so a formally empty shell has one too.", "In our tests against measurement (in arXiv:1505.05245 and arXiv:2007.11150), r²SCAN put the d states of Zn and Cd 1.6 to 3.2 eV too high.", "Energies are from the Fermi level, and states are counted down to −12 eV, or −17 for Ti 3d and Zn 3d. A shell may have gaps between its marks, so its centre is a mean and needn't be a level. Weight in a distant band can pull a mark far out, and the centre too.", "Densities of states are of both spins, and are converged to about 5%, except beside narrow peaks and in dips. Those at the Fermi level are averaged over about 0.1 eV, so beside a steep edge they take in its tail.", "The rest of the states lies in shells that aren't named, such as most elements' outer s, or in no orbital, as between the atoms. Most metals' empty p shells aren't projected on, so their neighbours' counts and shares take in part of that weight."], "values": {"filled_shells": {"Ti 3d": {"electrons_per_atom": 3.1, "centre_eV": -1.87, "lower_mark_eV": -5.2, "upper_mark_eV": -0.2}, "Rh 4d": {"electrons_per_atom": 8.5, "centre_eV": -2.73, "lower_mark_eV": -4.6, "upper_mark_eV": -1.4}, "Zn 3d": {"electrons_per_atom": 10.0, "centre_eV": -7.43, "lower_mark_eV": -7.9, "upper_mark_eV": -6.8}}, "states_at_the_fermi_level_per_eV_per_atom": 0.73, "mean_states_per_eV_per_atom_in_ranges_from_the_fermi_level": {"−1.5 to 0 eV": 0.55, "−0.3 to 0 eV": 0.71, "0 to 0.3 eV": 0.75, "0 to 1.5 eV": 0.53}, "shares_at_the_fermi_level_percent": {"Ti 3d": 65, "Rh 4d": 14, "Zn 3d": 2, "the rest": 20}, "states_at_the_fermi_level_per_eV_per_atom_of_its_element": {"Ti 3d": 1.89, "Rh 4d": 0.4, "Zn 3d": 0.024}}, "structure": {"cell": {"a": 6.095}, "sites": [["Ti", "4a", 0, 0, 0], ["Rh", "4c", 0.25, 0.25, 0.25], ["Zn", "4b", 0.5, 0.5, 0.5], ["Zn", "4d", 0.75, 0.75, 0.75]], "relaxed_in": "r²SCAN", "starting_structure": "a calculated one from the Open Quantum Materials Database"}, "ground_state": {"method": "r²SCAN", "program": "our DFT code", "energy_above_hull_meV_per_atom": 94, "magnetic_order": "none"}, "notes_on_the_results": {"notes": ["Within 1.5 eV of the Fermi level the density of states, per eV and atom and averaged over about 0.1 eV, is highest (1.72) at the upper end of that range. Within 1.5 eV of the Fermi level it is lowest (0.10) at +0.50 eV."]}, "run_times": {"this_property": ["Our DFT code, r²SCAN single point with density of states (4 atoms, 10×10×10 k-mesh, 19×19×19 k-mesh for the density of states): 25 s on 4 vCPUs (Intel Xeon)."]}}